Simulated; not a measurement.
{"formula": "La5Pd2Ge2", "space_group": "Cmce", "property": "Bader charges", "method": {"name": "r²SCAN, with Bader's analysis of the density", "program": "our DFT code", "known_error": "In our tests on over 100 crystals, our DFT code's and VASP's mean charges of an element differed by 0.01 e in the median, and by about 0.3 e at most, in perchlorates, where our DFT code's match a calculation with all the electrons."}, "notes": ["Sites are numbered by element in the order of the structure's list, and are given only where an element's atoms differ by 0.05 e or more.", "A Bader charge is not an oxidation state: in a salt it's usually smaller, and in an alloy it also counts how the atoms share the space.", "Our own script averages the atoms' charges, and gives any maximum of the density on a bond between two like atoms of a non-metal or metalloid to those atoms.", "Electrons between the atoms, as in an electride, count as an atom's unless the density has a maximum there."], "values": {"mean_charges_e": {"La": 1.31, "Pd": -1.64, "Ge": -1.63}, "charges_of_unlike_sites_e": {"La1": 1.27, "La2": 1.32}, "mean_basin_volumes_Å3": {"La": 24.6, "Pd": 33.1, "Ge": 30.6}}, "structure": {"cell": {"a": 15.4, "b": 8.036, "c": 8.091}, "sites": [["La", "4a", 0, 0, 0], ["La", "16g", 0.1406, 0.1696, 0.333], ["Pd", "8d", 0.1997, 0, 0], ["Ge", "8f", 0, 0.1272, 0.6256]], "relaxed_in": "r²SCAN", "starting_structure": "a calculated one from the Alexandria database"}, "ground_state": {"method": "r²SCAN", "program": "our DFT code", "energy_above_hull_meV_per_atom": 95, "magnetic_order": "none"}, "run_times": {"this_property": ["Our DFT code, r²SCAN single point with Bader charges (18 atoms, 200 k-points): 38 s on 16 vCPUs (Intel Xeon)."]}}